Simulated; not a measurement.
{"formula": "SrAg2SiSe2S2", "space_group": "C2", "property": "Raman spectrum", "method": {"name": "harmonic modes at Γ, from force constants, Born charges and Raman tensors by perturbation theory in r²SCAN, with Placzek's formula for a powder's areas at 532 nm and 300 K, off resonance", "program": "The DFT code, with our own scripts for the modes, their symmetries and their areas", "known_error": "In our tests on 40 insulators, half of 110 measured Raman lines were met within 1.4%, and nine in ten within 7%; the line of largest area was the one that is measured strongest in 8 of 10 crystals (whose spectra we took from memory), and no efficiency was set against a measured one."}, "notes": ["Strongest means of largest area. Widths aren't calculated, and a narrow line may stand taller.", "Only a few kinds of bond are examined in naming a mode's motion, so it may also stretch others.", "Stability away from Γ wasn't calculated.", "The remaining notes are on the crystal's structure and ground state.", "r²SCAN puts Cu's and Ag's filled d levels too high, so such a compound's gap is typically 0.6 to 1.1 eV too narrow, and can close."], "caution": "Some of these results are doubtful; see the notes after them.", "values": {"lines_allowed_by_symmetry": 21, "strongest_line_cm-1": 302, "strongest_line_percent_of_area": 34, "strongest_line_efficiency_1e-9_per_cm_per_sr": 1200, "total_efficiency_1e-9_per_cm_per_sr": 3700, "lines": [{"frequency_cm-1": 46, "symmetry": "B", "area_percent_of_strongest": null, "kinetic_energy_and_motion": "Ag 50%, Se 28%, Sr 19%"}, {"frequency_cm-1": 49, "symmetry": "A", "area_percent_of_strongest": null, "kinetic_energy_and_motion": "Sr 41%, Ag 38%, Se 16%"}, {"frequency_cm-1": 50, "symmetry": "B", "area_percent_of_strongest": 9, "kinetic_energy_and_motion": "Ag 52%, S 17%, Sr 15%"}, {"frequency_cm-1": 53, "symmetry": "A", "area_percent_of_strongest": 45, "kinetic_energy_and_motion": "Ag 93%"}, {"frequency_cm-1": 61, "symmetry": "A", "area_percent_of_strongest": 50, "kinetic_energy_and_motion": "Ag 74%"}, {"frequency_cm-1": 75, "symmetry": "B", "area_percent_of_strongest": 4, "kinetic_energy_and_motion": "Sr 53%, Se 21%, Ag 16%"}, {"frequency_cm-1": 92, "symmetry": "B", "area_percent_of_strongest": "<1", "kinetic_energy_and_motion": "Ag 65%, Se 15%"}, {"frequency_cm-1": 104, "symmetry": "A", "area_percent_of_strongest": 1, "kinetic_energy_and_motion": "Se 49%, Sr 28%, S 19%"}, {"frequency_cm-1": 124, "symmetry": "B", "area_percent_of_strongest": "<1", "kinetic_energy_and_motion": "Sr 66%, Se 24%"}, {"frequency_cm-1": 140, "symmetry": "B", "area_percent_of_strongest": 1, "kinetic_energy_and_motion": "S 46%, Se 26%, Ag 18%"}, {"frequency_cm-1": 141, "symmetry": "A", "area_percent_of_strongest": 3, "kinetic_energy_and_motion": "Se 42%, S 42%"}, {"frequency_cm-1": 165, "symmetry": "A", "area_percent_of_strongest": 30, "kinetic_energy_and_motion": "Se 65%, S 27%"}, {"frequency_cm-1": 167, "symmetry": "A", "area_percent_of_strongest": 14, "kinetic_energy_and_motion": "Se 48%, Ag 31%, S 20%"}, {"frequency_cm-1": 170, "symmetry": "B", "area_percent_of_strongest": 6, "kinetic_energy_and_motion": "Se 58%, S 29%"}, {"frequency_cm-1": 202, "symmetry": "B", "area_percent_of_strongest": 5, "kinetic_energy_and_motion": "S 49%, Se 38%"}, {"frequency_cm-1": 259, "symmetry": "A", "area_percent_of_strongest": 17, "kinetic_energy_and_motion": "S 80%"}, {"frequency_cm-1": 269, "symmetry": "B", "area_percent_of_strongest": 5, "kinetic_energy_and_motion": "S 79%"}, {"frequency_cm-1": 302, "symmetry": "A", "area_percent_of_strongest": 100, "kinetic_energy_and_motion": "S 52%, Se 25%, Si 23%"}, {"frequency_cm-1": 405, "symmetry": "B", "area_percent_of_strongest": "<1", "kinetic_energy_and_motion": "Si 84%, Se 15%"}, {"frequency_cm-1": 473, "symmetry": "A", "area_percent_of_strongest": 5, "kinetic_energy_and_motion": "Si 57%, S 42%; stretches Si–S"}, {"frequency_cm-1": 508, "symmetry": "B", "area_percent_of_strongest": 2, "kinetic_energy_and_motion": "Si 62%, S 38%; stretches Si–S"}], "optical_modes_by_where_symmetry_allows_them": {"Raman and infrared": "10A + 11B"}, "mean_electronic_permittivity": 6.16}, "structure": {"cell": {"a": 10.352, "b": 6.9, "c": 7.039, "beta": 131.32}, "sites": [["Ag", "4c", 0.1958, 0, 0.6815], ["Sr", "2a", 0, 1.0045, 0], ["Si", "2b", 0, 0.4922, 0.5], ["Se", "4c", 0.1583, 0.6876, 0.849], ["S", "4c", 0.1621, 0.3183, 0.4833]], "relaxed_in": "r²SCAN", "starting_structure": "a calculated one from the Open Quantum Materials Database"}, "ground_state": {"method": "r²SCAN", "program": "dft", "energy_above_hull_meV_per_atom": 22, "magnetic_order": "none"}, "notes_on_the_results": {"notes": ["Its lines under 50 cm⁻¹ aren't counted among the strongest, in the shares or in the efficiencies. They lie close to the laser's own line, and their areas go nearly as the inverse square of an unsure frequency. As calculated, and in percent of the strongest line above 50 cm⁻¹, those areas are 8 at 46 and 7 at 49 cm⁻¹.", "In the vibration at 302 cm⁻¹, with the largest move of an atom taken as 0.1 Å, the first-order changes of length include +0.04 Å for Si–S (2.13 Å long), +0.10 Å for Si–Se (2.28 Å long), −0.07 to 0.00 Å for Ag–S (2.50 to 2.71 Å long, and changing most at 2.71), −0.03 to 0.00 Å for Sr–Se (3.21 to 3.30 Å long, and changing most at 3.30) and −0.04 to −0.02 Å for Sr–S (3.21 to 3.40 Å long, and changing most at 3.40).", "With a least direct gap of only 1.27 eV in r²SCAN, the Raman strengths are rough, and in our test a gap of 1.2 eV gave ZnO the wrong strongest line. They grow fast as a gap narrows, so any error in the gap shows in them, and a laser of 2.33 eV that is near the real gap, or above it, gives other strengths, by resonance.", "Polar modes are given at their transverse frequencies, with only the Raman area that is scattered within about 15 cm⁻¹ of those. Their longitudinal and oblique waves scatter at other frequencies, up to 532 cm⁻¹, and are left out of the lines, the total and the shares."]}, "run_times": {"this_property": ["r²SCAN DFPT Γ-point phonons, permittivity and Born charges with their ground state (8 atoms, 5×5×5 k-mesh, further k-points of its own for the field's response): 58 s on 16 vCPUs (AMD EPYC).", "r²SCAN DFPT Raman tensors and χ⁽²⁾ with their ground state (8 atoms, 4×4×4 k-mesh, 294-point k-mesh for the density and further k-points of its own for the field's response): 4.5 min on 16 vCPUs (AMD EPYC).", "Together these used 87 vCPU-minutes."]}}